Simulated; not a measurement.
{"formula": "Li2PaTiSe4", "space_group": "P2/m", "property": "electric field gradients and quadrupole couplings", "method": {"name": "r²SCAN", "program": "dft", "known_error": "In our tests on 74 crystals, none a known magnet or with a U, 83 quadrupole couplings lay typically 10% from the measured ones, but small ones can be far off, and in four salts with nearly degenerate d orbitals Fe's Mössbauer splittings were mostly 1.6 to 3 times too large."}, "notes": ["The gradients are for atoms at rest. Vzz is the tensor's principal value of largest size. A coupling is the size of eQVzz/h, for the isotope's tabulated quadrupole moment Q (Stone, IAEA, INDC(NDS)-0833, 2021). A site's number counts its element's sites in the structure's order.", "Spin–orbit coupling is left out, which can move the gradients at and beside Pa. In our tests it moved some heavy elements' by next to nothing, and Bi's in Bi₂Se₃ by over half.", "The gradients are those of the magnetic state, whose order, uneven filling of the orbitals or slight distortion can give a site a gradient or an asymmetry that the structure's symmetry forbids. Where it makes a site's atoms differ, the largest is given. An NQR line leaves out the hyperfine field of that order, which would split it.", "The remaining notes are on the crystal's structure and ground state.", "Few compounds of Pa have been made, so a missing competing phase is likelier than usual.", "A partly filled 5f shell has several states in r²SCAN, and a calculation can end in one that is up to 0.1 eV per atom above the lowest, with another gap and another ranking of the magnetic orders.", "r²SCAN puts the filled 5f levels of protactinium too high and the empty ones too low, which can close a gap.", "r²SCAN can give a metal moments that are too large, or that the real one lacks, and can choose the wrong order."], "caution": "Some of these results are doubtful; see the notes after them.", "structure": {"cell": {"a": 6.675, "b": 3.899, "c": 6.963, "beta": 108.41}, "sites": [["Li", "1a", 0, 0, 0], ["Li", "1e", 0.5, 0.5, 0], ["Pa", "1f", 0, 0.5, 0.5], ["Ti", "1g", 0.5, 0, 0.5], ["Se", "2m", 0.2648, 0, 0.7583], ["Se", "2n", 0.2682, 0.5, 0.2581]], "relaxed_in": "r²SCAN", "starting_structure": "a calculated one from the Alexandria database"}, "values": {"sites": {"Li1": {"Vzz_1e21_V_per_m2": -0.01}, "Li2": {"Vzz_1e21_V_per_m2": 0.01}, "Pa": {"Vzz_1e21_V_per_m2": null}, "Ti": {"Vzz_1e21_V_per_m2": -4.27, "asymmetry": 0.04, "Vzz_axis": "towards a neighbouring Se", "isotope": "49Ti", "quadrupole_coupling_size_MHz": 25.5, "highest_NQR_line_MHz": 5.47}, "Se1": {"Vzz_1e21_V_per_m2": 7.34, "asymmetry": 0.04}, "Se2": {"Vzz_1e21_V_per_m2": -8.26, "asymmetry": 0.01}}}, "ground_state": {"method": "r²SCAN", "program": "dft", "energy_above_hull_meV_per_atom": 0, "magnetic_order": "antiferromagnetic"}, "notes_on_the_results": {"notes": ["In 10²¹ V/m², Vzz comes out as +8.76 (asymmetry 0.59) at Pa. That isn't given as a value, since the f shell may be partly filled, and this calculation can't be relied on for which of its orbitals are filled.", "At Li1, Li2, Se1 and Se2, a coarser mesh of k-points may change the gradient by up to a quarter, or by 0.04 × 10²¹ V/m² where it is small.", "At Li1 the asymmetry comes out as 0.56, and 7Li's coupling and highest NQR line as 0.012 and 0.006 MHz. Only Vzz is given as a value, and it shows only that the gradient is near zero, since in a metal so small a one may be mostly the k-mesh's noise.", "At Li2 the asymmetry comes out as 0.70, and 7Li's coupling and highest NQR line as 0.01 and 0.006 MHz. Only Vzz is given as a value, and it shows only that the gradient is near zero, since in a metal so small a one may be mostly the k-mesh's noise.", "The remaining notes are on the crystal's structure and ground state.", "The ground state's moments on protactinium are the spins alone, without the orbital moments that spin–orbit coupling brings. The real moments on protactinium, and their order, may be quite different, or they may vanish.", "The ground state's bands, in r²SCAN, touch or overlap only slightly, and that functional can close a real gap."]}, "run_times": {"this_property": ["r²SCAN single point with electric field gradients, 2 runs (16 atoms, spin-polarised): 57 s (252 k-points) and 81 s (576 k-points) on 16 vCPUs (Intel Xeon)."]}}